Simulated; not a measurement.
{"formula": "Sn5O(PO4)6", "space_group": "R-3", "property": "Bader charges", "method": {"name": "r²SCAN, with Bader's analysis of the density", "program": "our DFT code", "known_error": "In our tests on over 100 crystals, our DFT code's and VASP's mean charges of an element differed by 0.01 e in the median, and by about 0.3 e at most, in perchlorates, where our DFT code's match a calculation with all the electrons."}, "notes": ["Sites are numbered by element in the order of the structure's list, and are given only where an element's atoms differ by 0.05 e or more.", "A Bader charge is not an oxidation state: in a salt it's usually smaller, and in an alloy it also counts how the atoms share the space.", "Our own script averages the atoms' charges, and gives any maximum of the density on a bond between two like atoms of a non-metal or metalloid to those atoms.", "The values leave out spin–orbit coupling.", "The remaining notes are on the crystal's structure and ground state.", "The gap in r²SCAN is typically 20 to 30% too narrow, by our tests."], "values": {"mean_charges_e": {"Sn": 2.73, "P": 3.91, "O": -1.48}, "charges_of_unlike_sites_e": {"Sn1": 2.79, "Sn2": 2.78, "Sn3": 2.64, "O1": -1.3, "O2": -1.44, "O3": -1.51, "O4": -1.51, "O5": -1.5}, "mean_basin_volumes_Å3": {"Sn": 10.8, "P": 2.7, "O": 16.8}}, "structure": {"cell": {"a": 8.389, "c": 26.364}, "sites": [["Sn", "3a", 0, 0, 0], ["Sn", "6c", 0, 0, 0.1739], ["Sn", "6c", 0, 0, 0.4287], ["P", "18f", 0.0269, 0.2939, 0.9103], ["O", "3b", 0, 0, 0.5], ["O", "18f", 0.0363, 0.8027, 0.4035], ["O", "18f", 0.0858, 0.8661, 0.7805], ["O", "18f", 0.087, 0.8587, 0.1285], ["O", "18f", 0.0848, 0.2278, 0.9566]], "relaxed_in": "r²SCAN", "starting_structure": "a calculated one from the Materials Project"}, "ground_state": {"method": "r²SCAN", "program": "our DFT code", "energy_above_hull_meV_per_atom": 58, "magnetic_order": "none"}, "notes_on_the_results": {"notes": ["The basins leave out 9% of the cell, where the density is under 0.001 electrons per bohr³."]}, "run_times": {"this_property": ["Our DFT code, r²SCAN single point with Bader charges (36 atoms, 81 k-points): 23 s on 16 vCPUs (AMD EPYC)."]}}